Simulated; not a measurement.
{"formula": "TiCo", "space_group": "Pm-3m", "property": "plasma frequency and Fermi velocity", "method": {"name": "r²SCAN", "program": "The DFT code and BoltzTraP2 26.3.1", "known_error": "In our tests on 28 metals, its plasma frequencies missed the measured ones by 13% in the median and were mostly too high, most of all in the magnets Fe and FeSn, at 1.7 and 2.6 times the measured."}, "notes": ["BoltzTraP2 interpolated the bands from 280 irreducible k-points. The sums over the Fermi surface are at 300 K, without spin–orbit coupling. The plasma frequency is Drude's, unscreened. All electrons are taken to have one mean free path λ, which isn't calculated. Correlations that make electrons heavier are left out.", "These are the figures of the magnetic order that is given, and can change much with that order.", "The remaining notes are on the crystal's structure and ground state.", "r²SCAN can give a metal moments that are too large, or that the real one lacks, and can choose the wrong order."], "structure": {"cell": {"a": 2.988}, "sites": [["Ti", "1a", 0, 0, 0], ["Co", "1b", 0.5, 0.5, 0.5]], "relaxed_in": "r²SCAN", "starting_structure": "a calculated one from the Materials Project"}, "values": {"plasma_frequency_eV": 4.71, "rms_fermi_velocity_1e5_m_per_s": 4.44, "resistivity_times_mean_free_path_1e-16_ohm_m2": 10.1, "spin_polarisation_of_current_percent": 59}, "ground_state": {"method": "r²SCAN", "program": "dft", "energy_above_hull_meV_per_atom": 0, "magnetic_order": "ferromagnetic"}, "notes_on_the_results": {"notes": ["The mean plasma frequency is 4.20 eV for the majority spin and 2.12 eV for the minority spin, which add in squares. In these sums the two spins have 0.48 and 0.10 states per eV and atom, with root-mean-square velocities of 4.35 and 4.83 × 10⁵ m/s. With one relaxation time, the current's spin polarisation is 59%, in favour of the majority spin."]}, "run_times": {"this_property": ["r²SCAN single point with band energies, 3 runs (2 atoms, 8,192 k-points, spin-polarised): from 15 s (bands at 110 k-points) to 22 s (bands at 320 k-points) on 4 vCPUs (Intel Xeon), summing to 53 s.", "BoltzTraP2, band interpolation and Boltzmann transport, 2 runs (2 atoms, 5 bands): 12 s (280 irreducible k-points) and 13 s (110 irreducible k-points) on 4 vCPUs (Intel Xeon).", "Together these used 5.2 vCPU-minutes."]}}